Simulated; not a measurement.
{"formula": "C6H8MnN8O4", "space_group": "Pnnm", "property": "band gap and magnetic moments under pressure", "method": {"name": "r²SCAN+rVV10, from cells of slightly less and more volume with the shape and atoms relaxed, at 0 K", "program": "dft", "known_error": "In our tests of r²SCAN on nine mostly stiff crystals without moments, the gap's dE/d ln V was on average 1.0 eV from the measured one and its dE/dP 7 meV per GPa, though a soft crystal's error per GPa can be many times that, and those tests say nothing of a magnet's slopes."}, "notes": ["Its molecules, chains or layers are only weakly bound to one another, so the modulus, and any slope per GPa, is rough.", "The remaining notes are on the crystal's structure and ground state.", "Without a U, the gap in r²SCAN+rVV10 of a compound with moments on an open d shell can be several times too narrow.", "r²SCAN+rVV10 can choose the wrong magnetic order, or give one to a crystal that really has none."], "caution": "Some of these results are doubtful; see the notes after them.", "values": {"gap_slope_with_pressure_meV_per_GPa": null, "gap_slope_with_log_volume_eV": null, "least_direct_gap_slope_with_log_volume_eV": 1.39, "log_moment_slope_with_log_volume": 0.01, "hydrostatic_bulk_modulus_GPa": 10.2}, "structure": {"cell": {"a": 5.598, "b": 14.326, "c": 7.051}, "sites": [["Mn", "2a", 0, 0, 0], ["C", "4f", 0, 0.5, 0.3899], ["C", "4g", 0.1597, 0.2944, 0], ["C", "4g", 0.1608, 0.7902, 0], ["O", "8h", 0.1976, 0.4898, 0.3086], ["N", "4g", 0.0239, 0.1534, 0], ["N", "4g", 0.0839, 0.7012, 0], ["N", "4g", 0.2287, 0.2069, 0], ["N", "4g", 0.2398, 0.6248, 0], ["H", "4g", 0.2758, 0.3546, 0], ["H", "4g", 0.3484, 0.8082, 0], ["H", "8h", 0.2058, 0.5847, 0.1165]], "relaxed_in": "r²SCAN+rVV10", "starting_structure": "a measured one from the Crystallography Open Database"}, "ground_state": {"method": "r²SCAN+rVV10", "program": "dft", "energy_above_hull_meV_per_atom": 259, "band_gap_eV": 1.7, "magnetic_order": "antiferromagnetic"}, "notes_on_the_results": {"notes": ["With 2% less and more volume (steps of 0.02 in ln V), and the shape and atoms relaxed, in the same magnetic order, the pressure changes by +0.21 and −0.20 GPa, which is a bulk modulus of 10.2 GPa. Each 1% of volume changes a by 0.11%, b by −0.57% and c by 1.46%.", "The r²SCAN+rVV10 gap changes by −27 meV when squeezed and by +35 meV when stretched. Those make no single slope. The squeezed side alone gives a dE/d ln V of 1.35 eV and the stretched side 1.76, and neither counts as a result.", "The least direct gap changes by −25 meV when squeezed and by +31 meV when stretched, so its dE/d ln V is 1.39 eV and its dE/dP is −136.9 meV per GPa.", "The integral of the spin density's size, which is 0.18 μB per atom, changes by −0.02% when squeezed and by +0.02% when stretched, so d ln m/d ln V is 0.01.", "In this method a strain lowers the structure's energy, so it is mechanically unstable, and these results are for it with its symmetry kept."]}, "run_times": {"this_property": ["r²SCAN+rVV10 relaxation in a fixed cell, 8 runs (108 atoms, 32 k-points, spin-polarised): from 84 s (2 steps) to 3.0 min (8 steps) on 16 vCPUs (AMD EPYC), summing to 19 min.", "r²SCAN+rVV10 single point with band energies, 3 runs (108 atoms, 32 k-points, spin-polarised): from 79 s (bands at 18 k-points) to 2.3 min (bands at 40 k-points) on 16 vCPUs (AMD EPYC), summing to 5.0 min.", "Together these used 6.4 vCPU-hours."]}}